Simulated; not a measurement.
{"formula": "GaSe", "space_group": "R-3m", "property": "band gap under pressure", "method": {"name": "r²SCAN+rVV10, from cells of slightly less and more volume with the shape and atoms relaxed, at 0 K", "program": "dft", "known_error": "In our tests of r²SCAN on nine mostly stiff crystals without moments, the gap's dE/d ln V was on average 1.0 eV from the measured one and its dE/dP 7 meV per GPa, though a soft crystal's error per GPa can be many times that."}, "notes": ["Its molecules, chains or layers are only weakly bound to one another, so the modulus, and any slope per GPa, is rough.", "The remaining notes are on the crystal's structure and ground state.", "The gap in r²SCAN+rVV10 is typically 20 to 30% too narrow, by our tests."], "caution": "Some of these results are doubtful; see the notes after them.", "values": {"gap_slope_with_pressure_meV_per_GPa": -25.1, "gap_slope_with_log_volume_eV": 0.69, "least_direct_gap_slope_with_log_volume_eV": 0.69, "hydrostatic_bulk_modulus_GPa": 27.3}, "measured": ["Measured on GaSe (P-6m2): bulk modulus 34 GPa (give or take 2, by compression).", "Measured on GaSe (P-6m2): bulk modulus 35.5 GPa (synchrotron X-ray diffraction in a diamond anvil cell).", "Measured on GaSe (phase not stated): pressure slope of the gap -65 meV/GPa (indirect, optical absorption threshold).", "Measured on GaSe (phase not stated): pressure slope of the gap -65 meV/GPa (indirect band edge (absorption tail), optical absorption under pressure)."], "structure": {"cell": {"a": 3.765, "c": 24.049}, "sites": [["Ga", "6c", 0, 0, 0.0504], ["Se", "6c", 0, 0, 0.235]], "relaxed_in": "r²SCAN+rVV10", "starting_structure": "a calculated one from the Alexandria database"}, "ground_state": {"method": "r²SCAN+rVV10", "program": "dft", "energy_above_hull_meV_per_atom": 0, "band_gap_eV": 1.29, "magnetic_order": "none"}, "notes_on_the_results": {"notes": ["With 2% less and more volume (steps of 0.02 in ln V), and the shape and atoms relaxed, the pressure changes by +0.61 and −0.48 GPa, which is a bulk modulus of 27.3 GPa. Each 1% of volume changes a by 0.16% and c by 0.68%.", "The r²SCAN+rVV10 gap changes by −14 meV when squeezed and by +13 meV when stretched, so dE/d ln V is 0.69 eV and dE/dP is −25.1 meV per GPa.", "The gap stays direct, so the least direct gap has nearly the same slope.", "A slope of under 1 eV in the volume is within the method's error, so even its sign is unsure."]}, "run_times": {"this_property": ["r²SCAN+rVV10 relaxation in a fixed cell, 7 runs (4 atoms, 400 k-points): from 9 s (1 step) to 19 s (5 steps) on 4 vCPUs (AMD EPYC), summing to 96 s.", "r²SCAN+rVV10 single point with band energies, 3 runs (4 atoms, 100 k-points, bands at 46 k-points): 7 to 8 s each on 4 vCPUs (AMD EPYC), summing to 23 s.", "Together these used 7.9 vCPU-minutes."]}}